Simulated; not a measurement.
{"formula": "AlVO4", "space_group": "P-1", "property": "Seebeck coefficient against doping and temperature", "of": {"carriers": "holes"}, "method": {"name": "Boltzmann equation at a constant relaxation time, on r²SCAN's bands with spin–orbit coupling", "program": "The DFT code and BoltzTraP2 26.3.1", "known_error": "In our only tests with gaps over 1 eV in r²SCAN, on three oxides and TiCoSb, whose gaps reach 2.2 eV, it fell short of all 14 measured coefficients, typically by a third. Our checks add no k-points between the lines that a note describes, so a value can occasionally be off by several times what they show, above all where many bands cross near an edge, as in a supercell."}, "notes": ["Each mass is that of one parabolic band with as many holes and the same conductivity or Seebeck coefficient.", "The values without an axis are for grains of all orientations side by side. In so low a symmetry the axes are the conductivity's principal ones, which are found anew at each doping and temperature.", "While one sign of carrier conducts, the coefficient depends on how the relaxation time changes with energy, and not on its length. The second set of values has scattering in proportion to the density of states, which in doped crystals missed measurements by more, nearly always falling short, and sometimes had the wrong sign.", "Doping only moves the Fermi level in the static crystal's bands, which is crude at 10²¹ per cm³. Phonon drag and polarons are left out, and whether the crystal can be so doped or so heated isn't calculated.", "The remaining notes are on the crystal's structure and ground state.", "In our tests on thirteen oxides of pentavalent V, the gap in r²SCAN was from 13% narrower than the measured one to 30% wider, and more often wider."], "caution": "Some of these results are doubtful; see the notes after them.", "structure": {"cell": {"a": 6.523, "b": 7.744, "c": 9.12, "alpha": 96.21, "beta": 107.21, "gamma": 101.43}, "sites": [["Al", "2i", 0.0372, 0.1926, 0.4924], ["Al", "2i", 0.2509, 0.8003, 0.0918], ["Al", "2i", 0.4609, 0.383, 0.7101], ["V", "2i", 0.0029, 0.4963, 0.7552], ["V", "2i", 0.196, 0.1002, 0.8438], ["V", "2i", 0.4831, 0.1997, 0.3751], ["O", "2i", 0.0426, 0.2007, 0.9255], ["O", "2i", 0.0492, 0.0233, 0.6427], ["O", "2i", 0.0492, 0.349, 0.3522], ["O", "2i", 0.1553, 0.3684, 0.6741], ["O", "2i", 0.1594, 0.5976, 0.9319], ["O", "2i", 0.2486, 0.6353, 0.2365], ["O", "2i", 0.2529, 0.7972, 0.5326], ["O", "2i", 0.2577, 0.935, 0.9342], ["O", "2i", 0.3546, 0.2267, 0.5239], ["O", "2i", 0.3582, 0.0093, 0.246], ["O", "2i", 0.4562, 0.2427, 0.8612], ["O", "2i", 0.4778, 0.3818, 0.2852]], "relaxed_in": "r²SCAN", "starting_structure": "a calculated one from the Materials Project"}, "values": {"net_doping_per_cm3": [1e+18, 1e+19, 1e+20, 1e+21], "seebeck_coefficient_microvolt_per_K": {"300 K": [705, 506, 308, 113], "600 K": [761, 563, 364, 166], "900 K": [800, 601, 403, 206]}, "seebeck_coefficient_with_scattering_by_density_of_states_microvolt_per_K": {"300 K": [672, 474, 276, 86], "600 K": [733, 535, 337, 139], "900 K": [773, 575, 376, 179]}, "seebeck_coefficient_by_axis_microvolt_per_K": {"best conducting": {"300 K": [715, 517, 319, 121], "600 K": [762, 564, 365, 165], "900 K": [794, 596, 398, 198]}, "second": {"300 K": [679, 480, 282, 95], "600 K": [756, 557, 360, 172], "900 K": [808, 610, 412, 218]}, "third": {"300 K": [715, 517, 318, 111], "600 K": [765, 566, 368, 166], "900 K": [807, 609, 411, 216]}}, "conductivity_over_relaxation_time_1e18_per_ohm_m_s": {"300 K": [0.0046, 0.046, 0.45, 3.9], "600 K": [0.0029, 0.029, 0.29, 2.5], "900 K": [0.002, 0.02, 0.2, 1.8]}, "conductivity_over_relaxation_time_by_axis_1e18_per_ohm_m_s": {"best conducting": {"300 K": [0.0078, 0.078, 0.78, 7.1], "600 K": [0.0053, 0.053, 0.52, 4.6], "900 K": [0.0036, 0.036, 0.36, 3.2]}, "second": {"300 K": [0.0039, 0.039, 0.38, 2.7], "600 K": [0.0022, 0.022, 0.21, 1.8], "900 K": [0.0015, 0.015, 0.15, 1.4]}, "third": {"300 K": [0.002, 0.02, 0.2, 1.7], "600 K": [0.0014, 0.014, 0.14, 1.2], "900 K": [0.00097, 0.0097, 0.096, 0.86]}}, "fermi_level_below_the_valence_band_top_eV": {"300 K": [-0.16, -0.1, -0.04, 0.04], "600 K": [-0.37, -0.25, -0.13, 0.0], "900 K": [-0.6, -0.42, -0.24, -0.06]}, "conductivity_mass_in_electron_masses": {"300 K": [6.2, 6.2, 6.2, 7.3], "600 K": [9.6, 9.6, 9.7, 11], "900 K": [14, 14, 14, 16]}, "seebeck_mass_in_electron_masses": {"300 K": [5.1, 5.1, 5.1, 4.2], "600 K": [4.0, 4.0, 3.9, 3.6], "900 K": [3.6, 3.6, 3.6, 3.4]}, "highest_power_factor_over_relaxation_time_1e10_W_per_m_K2_s": {"300 K": 6.2, "600 K": 7.2, "900 K": 7.7}, "doping_at_that_power_factor_per_cm3": {"300 K": 4e+20, "600 K": 7e+20, "900 K": 1e+21}, "seebeck_coefficient_at_that_power_factor_microvolt_per_K": {"300 K": 181, "600 K": 193, "900 K": 206}, "gap_of_these_bands_eV": 3.49}, "ground_state": {"method": "r²SCAN", "program": "dft", "energy_above_hull_meV_per_atom": 0, "magnetic_order": "none"}, "notes_on_the_results": {"notes": ["The holes are so heavy that they may hop rather than move in bands, which the calculation assumes.", "The bands have a gap of 3.49 eV, against a gap of 3.49 eV without spin–orbit coupling.", "Within 0.3 eV of their top, the valence bands have maxima at the zone-boundary point k = (0.5, −0.5, 0) (one valley), at the zone-boundary point k = (0, 0.5, −0.5) (one valley, 0.10 eV lower) and at the zone-boundary point k = (0.5, 0, −0.5) (one valley, 0.21 eV lower). Here k is in the reciprocal axes of the conventional cell. Valleys with a barrier of under 15 meV between them count as one. Where two bands cross, the interpolation can make the crossing look like a valley.", "The sums count the calculated bands' states within 1.2 eV of the band edges, with BoltzTraP2's limit on the Fermi function's argument (fd._FD_XMAX) set to 60. For the second set, our script finds the mean squared velocity at each energy in bins of 0.005 meV, on up to eight randomly shifted k-meshes.", "BoltzTraP2 interpolated the bands from 740 k-points that symmetry leaves distinct, and misses further points near the edges by about 1 meV. The crystal's lattice planes lie up to 8.6 Å apart, so each k-point near a band edge was put on a line of 16 across the zone, at right angles to those planes. As a check, the sums were repeated with lines of half as many, and with a Fourier series that is smoother from one line to the next, each time with other random shifts. That changes the given tables of Seebeck coefficients and conductivities by 1% or less, with a coefficient's size taken as at least 86 μV/K and at most 500.", "The highest power factor is sought among the dopings of 10¹⁷ to 10²¹ per cm³ that give the coefficient the carriers' own sign, and leave the Fermi level within 0.5 eV of the gap. At 900 K it is still rising at one of those limits."]}, "run_times": {"this_property": ["r²SCAN+SOC single point with band energies, 7 runs (36 atoms, 24 k-points): from 70 s (bands at 50 k-points) to 4.4 min (bands at 130 k-points) on 16 vCPUs, summing to 17 min.", "BoltzTraP2, band interpolation and Boltzmann transport, 3 runs (36 atoms, 31 bands): from 40 s (372 irreducible k-points) to 54 s (740 irreducible k-points) on 4 vCPUs (AMD EPYC), summing to 2.5 min.", "BoltzTraP2, band interpolation and search for valleys (36 atoms, 31 bands, 96 irreducible k-points): 2 s on 4 vCPUs (AMD EPYC).", "Together these used 4.7 vCPU-hours."]}}